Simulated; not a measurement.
{"formula": "Li4GeS4", "space_group": "Pnma", "property": "the gap and the moments in HISS, a hybrid with two range separations", "method": {"name": "a middle-range hybrid, starting from the crystal as relaxed in r²SCAN", "program": "dft", "run_in": "HISS", "in_general": "HISS has exact exchange only at middle range (Lucero et al., 2012). Spin–orbit coupling and zero-point motion are left out. Allowing for those, in our tests it usually beat HSE06 in main-group semiconductors above 1.5 eV (tetrahedral ones mostly within 0.3), copper and silver halides, and wide-gap ionic crystals, though there it stays too narrow. Narrower gaps were too wide, and transition-metal oxides' by up to 3 eV. The DFT code gives the levels and the moments, and our own scripts find the band edges among them.", "caveats": ["The authors of HISS fitted its three parameters partly to the band gaps of a small set of solids, and this crystal may have been among them."]}, "notes": ["The DFT code calculated the crystal as relaxed in r²SCAN, with no atom moved, in HISS, which has exact exchange only at middle range, on PBE: at most 36%, where two electrons are 0.8 Å apart, and none where they meet or are far apart."], "values": {"band_gap_by_HISS_in_eV": 4.09, "excess_of_the_least_direct_gap_over_the_band_gap_by_HISS_in_eV": 0.05}, "structure": {"cell": {"a": 14.056, "b": 7.744, "c": 6.172}, "sites": [["Li", "4a", 0, 0, 0], ["Li", "4c", 0.0874, 0.25, 0.3724], ["Li", "8d", 0.1778, 0.5012, 0.8135], ["Ge", "4c", 0.4112, 0.25, 0.851], ["S", "4c", 0.0621, 0.25, 0.7684], ["S", "4c", 0.414, 0.25, 0.2091], ["S", "8d", 0.1563, 0.5141, 0.2186]], "relaxed_in": "r²SCAN", "starting_structure": "a measured one from the Crystallography Open Database"}, "notes_on_the_results": {"notes": ["Band gap (HISS): 4.09 eV, indirect, from Γ to a point near k = (0, 0, 0.33). The least direct gap is 4.14 eV, at Γ. r²SCAN's own gap is 2.97 eV, and its least direct gap is 3.04 eV. Here k is in the reciprocal axes of the conventional cell."]}, "run_times": {"this_calculation": ["HISS single point with band energies (36 atoms, 18 k-points, bands at 7 k-points): 2.8 min on 32 vCPUs (AMD EPYC)."]}}